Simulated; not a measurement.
{"formula": "C18H24K2O8S2", "space_group": "P-1", "property": "electric field gradients and quadrupole couplings", "method": {"name": "r²SCAN+rVV10", "program": "dft", "known_error": "In our tests on 74 crystals, 83 quadrupole couplings of various elements lay typically 10% from the measured ones, and within 25% four times in five, though small ones can be far off."}, "notes": ["The gradients are for atoms at rest. Vzz is the tensor's principal value of largest size. A coupling is the size of eQVzz/h, for the isotope's tabulated quadrupole moment Q (Stone, IAEA, INDC(NDS)-0833, 2021). A site's number counts its element's sites in the structure's order.", "Our tests had no ²H. Where water or a CH₃, NH₃ or NH₄ group turns, a measured coupling is an average, and can be far smaller.", "The remaining notes are on the crystal's structure and ground state.", "The gap in r²SCAN+rVV10 is typically 20 to 30% too narrow, by our tests."], "caution": "Some of these results are doubtful; see the notes after them.", "values": {"sites": {"K": {"Vzz_1e21_V_per_m2": -1.19, "asymmetry": 0.31, "Vzz_axis": "at 43° to its shortest bond (to O)", "isotope": "39K", "quadrupole_coupling_size_MHz": 1.73, "highest_NQR_line_MHz": 0.879}, "H1": {"Vzz_1e21_V_per_m2": 2.8, "asymmetry": 0.05, "isotope": "2H", "quadrupole_coupling_size_MHz": 0.194, "highest_NQR_line_MHz": 0.148}, "H2": {"Vzz_1e21_V_per_m2": 2.72, "asymmetry": 0.03, "isotope": "2H", "quadrupole_coupling_size_MHz": 0.188, "highest_NQR_line_MHz": 0.143}, "H3": {"Vzz_1e21_V_per_m2": 4.41, "asymmetry": 0.1, "isotope": "2H", "quadrupole_coupling_size_MHz": 0.305, "highest_NQR_line_MHz": 0.236}, "H4": {"Vzz_1e21_V_per_m2": 2.87, "asymmetry": 0.07, "isotope": "2H", "quadrupole_coupling_size_MHz": 0.199, "highest_NQR_line_MHz": 0.153}, "H5": {"Vzz_1e21_V_per_m2": 2.65, "asymmetry": 0.01, "isotope": "2H", "quadrupole_coupling_size_MHz": 0.183, "highest_NQR_line_MHz": 0.138}, "H6": {"Vzz_1e21_V_per_m2": 2.73, "asymmetry": 0.03, "isotope": "2H", "quadrupole_coupling_size_MHz": 0.189, "highest_NQR_line_MHz": 0.143}, "H7": {"Vzz_1e21_V_per_m2": 3.44, "asymmetry": 0.12, "isotope": "2H", "quadrupole_coupling_size_MHz": 0.238, "highest_NQR_line_MHz": 0.186}, "H8": {"Vzz_1e21_V_per_m2": 2.88, "asymmetry": 0.07, "isotope": "2H", "quadrupole_coupling_size_MHz": 0.199, "highest_NQR_line_MHz": 0.153}, "H9": {"Vzz_1e21_V_per_m2": 2.78, "asymmetry": 0.03, "isotope": "2H", "quadrupole_coupling_size_MHz": 0.192, "highest_NQR_line_MHz": 0.145}, "H10": {"Vzz_1e21_V_per_m2": 2.81, "asymmetry": 0.02, "isotope": "2H", "quadrupole_coupling_size_MHz": 0.194, "highest_NQR_line_MHz": 0.147}, "H11": {"Vzz_1e21_V_per_m2": 2.69, "asymmetry": 0.07, "isotope": "2H", "quadrupole_coupling_size_MHz": 0.186, "highest_NQR_line_MHz": 0.143}, "H12": {"Vzz_1e21_V_per_m2": 2.81, "asymmetry": 0.02, "isotope": "2H", "quadrupole_coupling_size_MHz": 0.194, "highest_NQR_line_MHz": 0.147}, "C1": {"Vzz_1e21_V_per_m2": 3.09, "asymmetry": 0.23}, "C2": {"Vzz_1e21_V_per_m2": 3.16, "asymmetry": 0.15}, "C3": {"Vzz_1e21_V_per_m2": 2.64, "asymmetry": 0.2}, "C4": {"Vzz_1e21_V_per_m2": -0.47, "asymmetry": 0.8}, "C5": {"Vzz_1e21_V_per_m2": -0.66, "asymmetry": 0.9}, "C6": {"Vzz_1e21_V_per_m2": 2.78, "asymmetry": 0.1}, "C7": {"Vzz_1e21_V_per_m2": -2.02, "asymmetry": 0.7}, "C8": {"Vzz_1e21_V_per_m2": 3.28, "asymmetry": 0.18}, "C9": {"Vzz_1e21_V_per_m2": 0.5, "asymmetry": 0.54}, "O1": {"Vzz_1e21_V_per_m2": -14.5, "asymmetry": 0.84, "isotope": "17O", "quadrupole_coupling_size_MHz": 8.96, "highest_NQR_line_MHz": 2.43}, "O2": {"Vzz_1e21_V_per_m2": 12.0, "asymmetry": 0.07, "isotope": "17O", "quadrupole_coupling_size_MHz": 7.41, "highest_NQR_line_MHz": 2.22}, "O3": {"Vzz_1e21_V_per_m2": 12.2, "asymmetry": 0.08, "isotope": "17O", "quadrupole_coupling_size_MHz": 7.53, "highest_NQR_line_MHz": 2.25}, "O4": {"Vzz_1e21_V_per_m2": 12.1, "asymmetry": 0.1, "isotope": "17O", "quadrupole_coupling_size_MHz": 7.5, "highest_NQR_line_MHz": 2.24}, "S": {"Vzz_1e21_V_per_m2": -0.59, "asymmetry": 0.94, "isotope": "33S", "quadrupole_coupling_size_MHz": 0.995, "highest_NQR_line_MHz": 0.567}}}, "structure": {"cell": {"a": 5.553, "b": 6.582, "c": 14.994, "alpha": 82.24, "beta": 81.72, "gamma": 74.7}, "sites": [["K", "2i", 0.1575, 0.2075, 0.4915], ["H", "2i", 0.0628, 0.4457, 0.2459], ["H", "2i", 0.024, 0.6665, 0.0884], ["H", "2i", 0.0977, 0.9478, 0.3143], ["H", "2i", 0.2461, 0.2698, 0.1057], ["H", "2i", 0.2601, 0.0286, 0.0063], ["H", "2i", 0.2457, 0.6562, 0.9926], ["H", "2i", 0.2794, 0.7699, 0.3672], ["H", "2i", 0.2982, 0.0999, 0.8424], ["H", "2i", 0.3466, 0.7321, 0.1802], ["H", "2i", 0.4509, 0.4892, 0.1333], ["H", "2i", 0.4834, 0.9243, 0.7059], ["H", "2i", 0.4355, 0.2935, 0.9186], ["C", "2i", 0.0133, 0.9254, 0.8792], ["C", "2i", 0.0183, 0.6701, 0.7755], ["C", "2i", 0.0848, 0.2289, 0.1468], ["C", "2i", 0.0958, 0.9688, 0.0356], ["C", "2i", 0.1844, 0.7277, 0.0564], ["C", "2i", 0.2193, 0.9786, 0.8248], ["C", "2i", 0.2242, 0.7244, 0.7234], ["C", "2i", 0.3253, 0.8793, 0.7476], ["C", "2i", 0.397, 0.6604, 0.1163], ["O", "2i", 0.191, 0.9201, 0.3659], ["O", "2i", 0.2045, 0.4685, 0.6087], ["O", "2i", 0.337, 0.7913, 0.5511], ["O", "2i", 0.3813, 0.4943, 0.3674], ["S", "2i", 0.3554, 0.611, 0.6211]], "relaxed_in": "r²SCAN+rVV10", "starting_structure": "a measured one from the Crystallography Open Database"}, "ground_state": {"method": "r²SCAN+rVV10", "program": "dft", "energy_above_hull_meV_per_atom": 119, "magnetic_order": "none"}, "notes_on_the_results": {"notes": ["Where the asymmetry is near 1, Vzz's sign and axis say little.", "The remaining notes are on the crystal's structure and ground state.", "Its volume ends 8% smaller than in the measured structure from which it began."]}, "run_times": {"this_property": ["r²SCAN+rVV10 single point with electric field gradients (54 atoms, 84 k-points): 20 s on 16 vCPUs (AMD EPYC)."]}}